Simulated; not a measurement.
{"material": "Hf0.5Zr0.5O2 with Eu on 18.8% of the cation sites and compensating vacancies on 4.69% of the O sites, stress-free", "wanted": "its permittivity, stiffness and piezoelectric constants", "series": ["Hf0.5Zr0.5O2 with 6 X on cation sites and 3 anion vacancies, in a cell of 32 formula units, stress-free: the element X changes", "Hf0.5Zr0.5O2 with 2n Eu on cation sites and n anion vacancies, in a cell of 32 formula units, stress-free: the number n changes"], "method": "Plane-wave PAW DFT in our DFT code, at 0 K, in a neutral periodic cell of 32 formula units, Hf13Zr13Eu6O61, with a smooth cutoff centred at 570 eV (510 in HSE06). Structures were searched with the learned potential PET-MAD, and relaxed on the forces of r²SCAN+rVV10. The cations are in one fixed quasi-random arrangement. Vacancies and guest anions are on the lowest sites that a search of each stress-free phase found. The search for the tetragonal phase leans against forms in which Hf and Zr lose their eighth bond, so such a form can lie lower. The cell's edges are relaxed and its angles held, but for the monoclinic one. The 4f shell of Eu is held in the core. Values in r²SCAN, PBEsol, LDA and HSE06 are each relaxed again in that functional, on its own lattice. Gaps are between the last filled and the first empty level on four k-points that include Γ, after a search for lower electronic states. Optical permittivities and Born charges are by perturbation theory, on k-points that our DFT code refines. The ions' harmonic response, the stiffness and the Berry phases are by finite differences on the k-point (¼, ¼, ¼), and in HSE06 on those four points.", "definitions": "Permittivities are relative and at fixed strain, stiffnesses are at fixed field, and piezoelectric constants are the proper ones. All are those of one domain, with no part from moving walls, hopping defects or a change of phase. Axes 1, 2 and 3 are x, y and z, which lie along or near each cell's a, b and c. In the polar phase a is the long axis, and c points along the polarisation as counted from the fluorite structure. The tetragonal phase has a cell like the fluorite's, and its fourfold axis is that of its largest shift, which is usually a. d33f is along c, with the plane across it clamped. A mean is a third of the trace. The effective polar frequency is that at which one vibration with all the Born charges' strength would give the ions' part of the permittivity. The shifts are means along axis 3, for a field or a strain along it, and linearity is tested only there. Coordinations are Hoppe's effective ones.", "known_errors": ["Mean errors of r²SCAN+rVV10 against measurements at room temperature, with marks that were set beforehand: monoclinic and polar fluorites' static permittivity, 17% on 4 values (mark 25%); bulk yttria-stabilised zirconia's static permittivity, 21% on 4 values (mark 20%) and 44% on 1 change with doping, which misses; doped tetragonal and cubic films' static permittivity, 41% on 6 values (mark 25%), which misses; yttria-stabilised zirconia's optical permittivity, 9% on 1 value (mark 10%).", "For HfO2 and its alloys alone, the sizes were off by these amounts: static permittivity −31 to +145% (8 values).", "For ZrO2 and its alloys alone, the sizes were off by these amounts: static permittivity −11 to +27% (6 values); optical permittivity +9% (1 value).", "Laboratories differ by up to about half on these permittivities. Stiffnesses, piezoelectric constants, strained films and uncompensated vacancies weren't checked against measurements.", "Against denser k-meshes, in one or two doped cells, the semilocal permittivities, stiffnesses and e33 moved by 0.2% at most, and the shears' e by under 2%, but the one k-point splits tetragonal HfO2's two equal principal values by up to 6%.", "In 16 polar cells VASP, along our DFT code's patterns of shifts, differed on average by 2.9% in the ions' part of ε33, 3.7% in e33 and 0.6% in C33.", "In 3 doped hafnias, the standard deviation between two or three quasi-random arrangements was 0 to 2% in the monoclinic phase's mean static permittivity, 1 to 5% in the polar one's, 18 to 39% in the tetragonal one's and 7 to 43% in e33.", "In 5 doped zirconias, the standard deviation between two or three quasi-random arrangements was 0 to 1% in the monoclinic phase's mean static permittivity, 1 to 10% in the polar one's, 2 to 7% in the tetragonal one's and 3 to 32% in e33."], "doubts": ["Some of these results are doubtful; see the notes after them."], "phases": {"polar orthorhombic (Pca2₁)": {"mean_static_permittivity": {"r²SCAN+rVV10": 26.2, "r²SCAN": 25.7, "PBEsol": 27.0, "HSE06": 24.6}, "static_permittivity_11_22_33": {"r²SCAN+rVV10": [21.3, 24.8, 32.6], "r²SCAN": [21.8, 25.2, 30.2], "PBEsol": [22.5, 26.2, 32.3], "HSE06": [21.1, 24.2, 28.6]}, "mean_optical_permittivity": {"r²SCAN+rVV10": 4.71, "r²SCAN": 4.68, "PBEsol": 5.11, "HSE06": 4.38}, "e33_C_per_m2": {"r²SCAN+rVV10": -0.52, "r²SCAN": -0.53, "PBEsol": -0.48, "HSE06": -0.46}, "e31_C_per_m2": {"r²SCAN+rVV10": 0.61, "r²SCAN": -0.04, "PBEsol": 0.46, "HSE06": -0.22}, "e32_C_per_m2": {"r²SCAN+rVV10": -0.41, "r²SCAN": -0.51, "PBEsol": -0.38, "HSE06": -0.46}, "e15_C_per_m2": {"r²SCAN+rVV10": 0.11, "r²SCAN": 0.03, "PBEsol": 0.1, "HSE06": -0.02}, "e24_C_per_m2": {"r²SCAN+rVV10": 0.64, "r²SCAN": 0.61, "PBEsol": 0.64, "HSE06": 0.56}, "d33_pm_per_V": {"r²SCAN+rVV10": -1.8, "r²SCAN": -1.2, "PBEsol": -1.6, "HSE06": -0.9}, "d31_pm_per_V": {"r²SCAN+rVV10": 4.2, "r²SCAN": 1.3, "PBEsol": 3.5, "HSE06": 0.3}, "d32_pm_per_V": {"r²SCAN+rVV10": -2.0, "r²SCAN": -1.5, "PBEsol": -1.8, "HSE06": -1.1}, "d15_pm_per_V": {"r²SCAN+rVV10": 1.7, "r²SCAN": 0.5, "PBEsol": 1.5, "HSE06": -0.4}, "d24_pm_per_V": {"r²SCAN+rVV10": 11.7, "r²SCAN": 10.5, "PBEsol": 11.9, "HSE06": 9.2}, "d33f_pm_per_V": {"r²SCAN+rVV10": -1.34, "r²SCAN": -1.41, "PBEsol": -1.26, "HSE06": -1.18}, "C11_C22_C33_GPa": {"r²SCAN+rVV10": [314, 368, 355], "r²SCAN": [310, 361, 356], "PBEsol": [306, 355, 345], "HSE06": [307, 365, 362]}, "C23_C13_C12_GPa": {"r²SCAN+rVV10": [133, 108, 135], "r²SCAN": [130, 105, 129], "PBEsol": [130, 108, 132], "HSE06": [128, 101, 124]}, "C44_C55_C66_GPa": {"r²SCAN+rVV10": [60, 65, 79], "r²SCAN": [61, 63, 77], "PBEsol": [57, 62, 76], "HSE06": [64, 62, 77]}, "Hill_bulk_and_shear_moduli_GPa": {"r²SCAN+rVV10": [197, 81], "r²SCAN": [193, 81], "PBEsol": [192, 78], "HSE06": [191, 82]}, "gap_eV": {"r²SCAN+rVV10": 4.22, "r²SCAN": 4.27, "PBEsol": 3.75, "HSE06": 5.37}, "lattice_constants_A": {"r²SCAN+rVV10": [5.26, 5.147, 5.157], "r²SCAN": [5.278, 5.158, 5.171], "PBEsol": [5.25, 5.138, 5.149], "HSE06": [5.272, 5.152, 5.166]}, "no_value": {"LDA": "It distorted past our own limits for counting it as that phase, or changed its variant. It ended 0.33 Å rms from the pure polar phase, with 5 atoms over 0.7 Å from its sites, and 35% of the way to the antipolar phase."}, "what_explains_them_in_r²SCAN+rVV10": {"volume_per_cation_site_A3": 34.9, "density_g_per_cm3": 8.02, "by_element": {"Eu": {"coordination": 6.7, "bond_A": 2.327, "bader_charge_e": 2.21, "mean_born_charge_e": 4.04, "shift_against_O_pm_per_MV_per_cm": 1.77, "shift_against_O_pm_per_percent_of_strain": -1.12}, "Hf": {"coordination": 6.5, "bond_A": 2.124, "bader_charge_e": 2.72, "mean_born_charge_e": 5.15, "shift_against_O_pm_per_MV_per_cm": 1.2, "shift_against_O_pm_per_percent_of_strain": -0.45}, "Zr": {"coordination": 6.3, "bond_A": 2.136, "bader_charge_e": 2.67, "mean_born_charge_e": 5.24, "shift_against_O_pm_per_MV_per_cm": 1.36, "shift_against_O_pm_per_percent_of_strain": -0.34}, "O": {"coordination": 3.3, "bond_A": 2.152, "bader_charge_e": -1.37, "mean_born_charge_e": -2.61}}, "largest_shear_stress_that_the_held_shape_leaves_GPa": 0.9, "anions'_mean_polar_shift_A": 0.187, "vacancies'_and_guest_anions'_sites": [{"what": "anion vacancy", "bonded_sites": ["Eu", "Zr", "Zr"], "nearest_dopant_A": 2.1, "nearest_vacancy_A": 2.7}, {"what": "anion vacancy", "bonded_sites": ["Eu", "Hf", "Hf"], "nearest_dopant_A": 2.2, "nearest_vacancy_A": 2.9}, {"what": "anion vacancy", "bonded_sites": ["Eu", "Eu", "Zr"], "nearest_dopant_A": 2.1, "nearest_vacancy_A": 2.7}], "effective_polar_frequency_per_cm": 266, "ions'_part_of_the_permittivity_33": {"linear": 27.9, "between fields of ±1 MV/cm": 29.2}, "with_the_ions_clamped": {"e33_C_per_m2": 0.4, "C33_GPa": 413}, "ions'_part_of_e33_C_per_m2": {"linear": -0.92, "between strains of ±0.5%": -0.92}}}, "tetragonal (P4₂/nmc)": {"mean_static_permittivity": {"r²SCAN+rVV10": 30.6, "r²SCAN": 32.6, "PBEsol": 31.2, "LDA": 29.8, "HSE06": 30.0}, "static_permittivity's_principal_values": {"r²SCAN+rVV10": [26.9, 30.9, 33.9], "r²SCAN": [28.5, 32.2, 37.0], "PBEsol": [28.4, 30.6, 34.6], "LDA": [26.8, 28.7, 34.0], "HSE06": [26.8, 30.1, 33.0]}, "mean_optical_permittivity": {"r²SCAN+rVV10": 4.77, "r²SCAN": 4.74, "PBEsol": 5.18, "LDA": 5.19, "HSE06": 4.44}, "Hill_bulk_and_shear_moduli_GPa": {"r²SCAN+rVV10": [207, 85]}, "gap_eV": {"r²SCAN+rVV10": 4.4, "r²SCAN": 4.39, "PBEsol": 3.9, "LDA": 3.9, "HSE06": 5.58}, "lattice_constants_A": {"r²SCAN+rVV10": [5.157, 5.148, 5.159], "r²SCAN": [5.172, 5.161, 5.172], "PBEsol": [5.147, 5.137, 5.147], "LDA": [5.101, 5.093, 5.102], "HSE06": [5.164, 5.154, 5.163]}, "share_of_Hf_and_Zr_with_eight_bonds_of_those_that_vacancies_allow": {"r²SCAN+rVV10": 0.49, "r²SCAN": 0.43, "PBEsol": 0.43, "LDA": 0.62, "HSE06": 0.37}, "note": "In r²SCAN+rVV10 it's nearer to the cubic phase than to the tetragonal one.", "what_explains_them_in_r²SCAN+rVV10": {"volume_per_cation_site_A3": 34.24, "density_g_per_cm3": 8.176, "by_element": {"Eu": {"coordination": 7.4, "bond_A": 2.366, "bader_charge_e": 2.22, "mean_born_charge_e": 4.05, "shift_against_O_pm_per_MV_per_cm": 0.82}, "Hf": {"coordination": 6.7, "bond_A": 2.136, "bader_charge_e": 2.73, "mean_born_charge_e": 5.25, "shift_against_O_pm_per_MV_per_cm": 1.01}, "Zr": {"coordination": 6.7, "bond_A": 2.157, "bader_charge_e": 2.69, "mean_born_charge_e": 5.35, "shift_against_O_pm_per_MV_per_cm": 0.88}, "O": {"coordination": 3.5, "bond_A": 2.171, "bader_charge_e": -1.37, "mean_born_charge_e": -2.66}}, "largest_shear_stress_that_the_held_shape_leaves_GPa": 0.6, "anions'_mean_tetragonal_shift_along_a_b_c_A": [0.08, 0.01, 0.07], "vacancies'_and_guest_anions'_sites": [{"what": "anion vacancy", "bonded_sites": ["Hf", "Hf", "Zr", "Zr"], "nearest_dopant_A": 4.3, "nearest_vacancy_A": 5.8}, {"what": "anion vacancy", "bonded_sites": ["Eu", "Hf", "Hf", "Zr"], "nearest_dopant_A": 2.2, "nearest_vacancy_A": 5.8}, {"what": "anion vacancy", "bonded_sites": ["Eu", "Hf", "Zr", "Zr"], "nearest_dopant_A": 2.2, "nearest_vacancy_A": 5.8}], "effective_polar_frequency_per_cm": 247, "ions'_part_of_the_permittivity_33": {"linear": 23.1, "between fields of ±1 MV/cm": 23.4}}}, "monoclinic (P2₁/c)": {"mean_static_permittivity": {"r²SCAN+rVV10": 18.1, "r²SCAN": 18.6, "PBEsol": 19.0, "LDA": 18.0, "HSE06": 18.0}, "static_permittivity's_principal_values": {"r²SCAN+rVV10": [16.0, 18.8, 19.7], "r²SCAN": [16.3, 19.3, 20.2], "PBEsol": [16.7, 19.6, 20.7], "LDA": [15.9, 18.5, 19.5], "HSE06": [16.0, 18.5, 19.4]}, "mean_optical_permittivity": {"r²SCAN+rVV10": 4.56, "r²SCAN": 4.53, "PBEsol": 4.93, "LDA": 4.95, "HSE06": 4.23}, "Hill_bulk_and_shear_moduli_GPa": {"r²SCAN+rVV10": [180, 82]}, "gap_eV": {"r²SCAN+rVV10": 4.16, "r²SCAN": 4.2, "PBEsol": 3.71, "LDA": 3.67, "HSE06": 5.34}, "lattice_constants_A": {"r²SCAN+rVV10": [5.343, 5.206, 5.231], "r²SCAN": [5.366, 5.223, 5.242], "PBEsol": [5.338, 5.201, 5.227], "LDA": [5.286, 5.158, 5.185], "HSE06": [5.363, 5.225, 5.234]}, "what_explains_them_in_r²SCAN+rVV10": {"angles_deg": [90.0, 90.0, 98.3], "volume_per_cation_site_A3": 35.99, "density_g_per_cm3": 7.777, "by_element": {"Eu": {"coordination": 6.6, "bond_A": 2.323, "bader_charge_e": 2.2, "mean_born_charge_e": 3.97, "shift_against_O_pm_per_MV_per_cm": 0.61}, "Hf": {"coordination": 6.6, "bond_A": 2.128, "bader_charge_e": 2.72, "mean_born_charge_e": 5.14, "shift_against_O_pm_per_MV_per_cm": 0.57}, "Zr": {"coordination": 6.2, "bond_A": 2.123, "bader_charge_e": 2.66, "mean_born_charge_e": 5.13, "shift_against_O_pm_per_MV_per_cm": 0.56}, "O": {"coordination": 3.3, "bond_A": 2.149, "bader_charge_e": -1.36, "mean_born_charge_e": -2.58}}, "largest_shear_stress_that_the_held_shape_leaves_GPa": 0.8, "vacancies'_and_guest_anions'_sites": [{"what": "anion vacancy", "bonded_sites": ["Eu", "Eu", "Hf"], "nearest_dopant_A": 2.0, "nearest_vacancy_A": 5.6}, {"what": "anion vacancy", "bonded_sites": ["Zr", "Zr", "Zr"], "nearest_dopant_A": 3.8, "nearest_vacancy_A": 5.2}, {"what": "anion vacancy", "bonded_sites": ["Hf", "Zr", "Zr"], "nearest_dopant_A": 3.6, "nearest_vacancy_A": 5.2}], "effective_polar_frequency_per_cm": 329, "ions'_part_of_the_permittivity_33": {"linear": 14.1, "between fields of ±1 MV/cm": 14.1}}}}, "changes": {"from": "Hf0.5Zr0.5O2, stress-free", "the polar phase's mean static permittivity": {"r²SCAN+rVV10": 3.3, "r²SCAN": 2.1, "PBEsol": 2.8, "HSE06": 1.9, "methods_agree_on_the_sign": "yes"}, "the polar phase's e33, in C/m²": {"r²SCAN+rVV10": 1.0, "r²SCAN": 0.84, "PBEsol": 0.96, "HSE06": 0.89, "methods_agree_on_the_sign": "yes"}, "the polar phase's d33 with its plane clamped, in pm/V": {"r²SCAN+rVV10": 2.54, "r²SCAN": 2.07, "PBEsol": 2.56, "HSE06": 2.14, "methods_agree_on_the_sign": "yes"}, "the tetragonal phase's mean static permittivity": {"r²SCAN+rVV10": -29.6, "r²SCAN": -44.7, "PBEsol": -32.2, "LDA": -16.4, "HSE06": -32.9, "methods_agree_on_the_sign": "yes"}, "the monoclinic phase's mean static permittivity": {"r²SCAN+rVV10": -0.4, "r²SCAN": -0.2, "PBEsol": -0.4, "LDA": -0.5, "HSE06": -0.1, "methods_agree_on_the_sign": "too close to tell"}}, "r²SCAN+rVV10_structure_of_the_polar_phase": {"cell_A": [[10.519, 0.0, 0.0], [0.0, 10.294, 0.0], [0.0, 0.0, 10.315]], "fractional_positions": {"Eu": "0.9899 0.9953 0.9998; 0.7673 0.4913 0.7483; 0.5031 0.7575 0.7382; 0.4922 0.4969 0.5022; 0.5063 0.2515 0.2464; 0.2674 0.4900 0.7599", "Hf": "0.9837 0.9937 0.4981; 0.0143 0.7539 0.2669; 0.9874 0.4704 0.4956; 0.0172 0.2515 0.7495; 0.7334 0.7715 0.4908; 0.7306 0.2502 0.5066; 0.5152 0.7578 0.2420; 0.4875 0.4872 0.0056; 0.5139 0.2567 0.7550; 0.2649 0.9912 0.2485; 0.2279 0.7583 0.0020; 0.2479 0.7690 0.4935; 0.2386 0.2582 0.0042", "Zr": "0.0036 0.7643 0.7535; 0.0025 0.4900 0.9964; 0.0160 0.2543 0.2453; 0.7618 0.9956 0.7421; 0.7649 0.9968 0.2515; 0.7410 0.7701 0.0042; 0.7564 0.4797 0.2686; 0.7362 0.2626 0.9973; 0.4847 0.9899 0.9957; 0.4857 0.9989 0.4977; 0.2625 0.9919 0.7489; 0.2575 0.4961 0.2481; 0.2381 0.2575 0.4994", "O": "0.8611 0.8538 0.8614; 0.8811 0.8542 0.6145; 0.8673 0.8611 0.3711; 0.8778 0.8351 0.1286; 0.9071 0.6007 0.3571; 0.8421 0.6070 0.9377; 0.8823 0.3460 0.8788; 0.8822 0.3484 0.6187; 0.8671 0.3494 0.3793; 0.8871 0.3905 0.1321; 0.9284 0.0883 0.8039; 0.8191 0.0862 0.5665; 0.9371 0.0893 0.3253; 0.8185 0.1077 0.0916; 0.6245 0.8794 0.8786; 0.6350 0.8963 0.6129; 0.6131 0.8808 0.3738; 0.6322 0.8989 0.1279; 0.6542 0.6374 0.6127; 0.6649 0.6467 0.3388; 0.5936 0.6510 0.0756; 0.6169 0.3864 0.8828; 0.6330 0.3716 0.6318; 0.6298 0.3835 0.3792; 0.6409 0.3966 0.1250; 0.6837 0.1556 0.8219; 0.5678 0.1510 0.5807; 0.6798 0.1397 0.3420; 0.5705 0.1545 0.0536; 0.3534 0.8520 0.8759; 0.3794 0.8737 0.6133; 0.3645 0.8474 0.3640; 0.3865 0.8543 0.1195; 0.4567 0.5773 0.8354; 0.3329 0.6263 0.5936; 0.4170 0.6013 0.3047; 0.3186 0.5963 0.0615; 0.3770 0.3386 0.8837; 0.3813 0.3446 0.6276; 0.3527 0.3683 0.3758; 0.3741 0.3676 0.1225; 0.4327 0.0783 0.8162; 0.3133 0.0922 0.5713; 0.4245 0.0746 0.3273; 0.3207 0.0912 0.0780; 0.1213 0.8842 0.8686; 0.1269 0.8611 0.6241; 0.1185 0.8943 0.3775; 0.1370 0.8756 0.1344; 0.1217 0.6368 0.8650; 0.9533 0.6016 0.6449; 0.1559 0.6410 0.3726; 0.0677 0.6367 0.1188; 0.1168 0.3767 0.8789; 0.1290 0.3873 0.6156; 0.1101 0.3871 0.3667; 0.1383 0.3921 0.1218; 0.1789 0.1498 0.8302; 0.0717 0.1466 0.5782; 0.1833 0.1557 0.3210; 0.0751 0.1685 0.0799"}}, "notes_on_the_results": {"doubts": ["In every method the polar cell lies 31 to 33% of the way from the pure phase to the antipolar phase, so its piezoelectric constants can be far from an undistorted one's.", "Of two searches for the stress-free polar phase, before any neutral vacancy was added, the less distorted cell was kept, which lay 33% of the way to another phase or variant. The other, at 38%, was 25 meV per formula unit lower in r²SCAN+rVV10.", "In every method the tetragonal cell has distorted with the cell's own period, and only 37 to 62% of the Hf and Zr that could have eight bonds keep them. That can halve its permittivity."]}, "run_times": ["one phase's search with PET-MAD, and its r²SCAN+rVV10 relaxations in our DFT code, 6 runs (93 atoms): 1,302 to 5,902 s each on 8 vCPUs (AMD EPYC, Intel Xeon).", "r²SCAN+rVV10 relaxations and responses to fields and strains, for 3 phases, in our DFT code (93 atoms): 7,546 s on 16 vCPUs (Intel Xeon).", "the phases relaxed again in r²SCAN, in our DFT code, with steps from PET-MAD (93 atoms): 515 s on 8 vCPUs (Intel Xeon).", "r²SCAN relaxations and responses to fields and strains, for 3 phases, in our DFT code (93 atoms): 2,345 s on 16 vCPUs (Intel Xeon 6975P-C).", "the phases relaxed again in PBEsol, in our DFT code, with steps from PET-MAD (93 atoms): 173 s on 8 vCPUs (Intel Xeon).", "PBEsol relaxations and responses to fields and strains, for 3 phases, in our DFT code (93 atoms): 1,344 s on 16 vCPUs (AMD EPYC).", "the phases relaxed again in LDA, in our DFT code, with steps from PET-MAD (93 atoms): 406 s on 8 vCPUs (Intel Xeon).", "LDA relaxations and responses to fields and strains, for 2 phases, in our DFT code (93 atoms): 547 s on 16 vCPUs (AMD EPYC).", "HSE06 relaxations and responses to fields and strains, for 3 phases, in our DFT code (93 atoms): 488 s on one H100."]}